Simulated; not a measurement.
{"formula": "TiSe5", "space_group": "Cmcm", "property": "relaxed structure and formation energy", "method": {"name": "r²SCAN+rVV10", "program": "dft", "known_error": "On layered crystals in our tests, it missed measured formation enthalpies by 0.08 eV per atom and volumes by 1.9% on average. Its competing phases and elements may have used any of our builds. Put on one zero, their energies agreed within 0.13 meV per atom in nine of ten, but about one magnetic run in fifty ended in another state."}, "notes": ["A learned potential took the relaxation's first steps, and DFT finished it. No distortion of lower symmetry was looked for, except any that an order of spins or orbitals brings, so the crystal may be unstable against one.", "The hull is built from a list of measured and predicted phases of these elements, in the same method. Most of those were relaxed by a learned potential and then loosely by DFT, which in a few left the potential's cell as it was.", "In our tests the cohesive energies of 22 transition metals missed by 0.4 eV per atom on average, and a compound carries its elements' errors in proportion.", "A label such as Se1 counts that element's sites, in the structure's order.", "The formation energy is relative to ω-Ti (lower in r²SCAN+rVV10 than its usual form) and trigonal Se.", "Our list of phases has no other structure of this formula, so none was compared."], "caution": "Some of these results are doubtful; see the notes after them.", "structure": {"cell": {"a": 3.565, "b": 13.451, "c": 12.183}, "sites": [["Ti", "4c", 0, 0.1819, 0.25], ["Se", "4c", 0, 0.8249, 0.25], ["Se", "8f", 0, 0.284, 0.0634], ["Se", "8f", 0, 0.4314, 0.6543]], "relaxed_in": "r²SCAN+rVV10", "before_relaxation": {"source": "a calculated one, made by putting other elements into a structure from the Materials Project or the Crystallography Open Database and relaxing it with the learned potential PET-OMat", "space_group": "Cmcm", "cell": {"a": 3.578, "b": 14.341, "c": 12.374}, "sites": [["Ti", "4c", 0, 0.1864, 0.25], ["Se", "4c", 0, 0.8205, 0.25], ["Se", "8f", 0, 0.2821, 0.0637], ["Se", "8f", 0, 0.4214, 0.6551]]}}, "values": {"formation_energy_eV_per_atom": -0.648, "energy_above_hull_meV_per_atom": 4, "cohesive_energy_eV_per_atom": 3.72, "band_gap_eV": 0.0, "states_at_fermi_level_per_eV_per_atom": 0.008, "unenhanced_sommerfeld_coefficient_mJ_per_K2_per_mol_of_atoms": 0.018, "density_g_per_cm3": 5.03, "volume_Å3_per_atom": 24.35, "magnetic_order": "none", "dimensions_of_bonding": 2, "is_polar": false, "nearest_neighbours_Å": {"Se–Se": 2.33, "Ti–Se": 2.62}, "neighbours": {"Ti": "8 Se (6 at 2.62 and 2 at 2.66 Å)", "Se1": "2 Ti at 2.62 Å (86° apart) and 4 Se at 2.94 Å", "Se2": "4 Se (2 at 2.53 and 2 at 2.94 Å) and 1 Ti at 2.66 Å", "Se3": "1 Se at 2.33 Å and 2 Ti at 2.62 Å"}, "shortest_distances_of_other_pairs_Å": {"Ti–Ti": 3.57}, "lowest_mixture_of_other_formulas": [{"formula": "TiSe2", "space_group": "P-3m1", "share_of_atoms": 0.5, "formation_energy_eV_per_atom": -1.304, "structure_is_from": "the Materials Project"}, {"formula": "Se", "share_of_atoms": 0.5}], "energy_above_that_mixture_meV_per_atom": 4}, "notes_on_the_results": {"notes": ["The states at the Fermi level are averaged over about 0.1 eV. The mesh of k-points doesn't resolve so few, so they and the Sommerfeld coefficient are only rough.", "Through its 8 Se, Ti shares faces with 2 Ti.", "The strongest bonds, judged by their lengths, form layers, and the shortest contact between those is Se–Se at 3.91 Å.", "No moments survive from a start with parallel spins.", "Any gap is under 0.05 eV, as the valence and conduction bands touch or nearly do. They are at most 0.01 eV apart.", "Its bands, in r²SCAN+rVV10, touch or overlap only slightly, and that functional can close a real gap."]}, "run_times": {"relaxation_and_ground_state": ["The learned potential PET-MAD, first guess at the structure, which DFT may not use (12 atoms): 9 s on 4 vCPUs (Intel Xeon).", "r²SCAN+rVV10 single point, 4 runs (12 atoms): from 10 s (48 k-points, spin-polarised, light settings) to 17 s (48 k-points, light settings) on 4 vCPUs, summing to 55 s.", "r²SCAN+rVV10 relaxation (12 atoms, 80 k-points, 9 steps): 31 s on 16 vCPUs (Intel Xeon).", "r²SCAN+rVV10 relaxation (12 atoms, 225 k-points, 7 steps): 74 s on 4 vCPUs (Intel Xeon Platinum 8488C).", "r²SCAN+rVV10 single point with band energies, 2 runs (12 atoms, 80 k-points): 20 s (bands at 501 k-points) and 23 s (bands at 118 k-points) on 16 vCPUs.", "r²SCAN+rVV10 single point with band energies, 3 runs (12 atoms, 80 k-points): from 13 s (bands at 36 k-points) to 29 s (bands at 74 k-points) on 4 vCPUs, summing to 56 s.", "Together these used 33 vCPU-minutes."]}}